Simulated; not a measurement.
{"formula": "C4H32Ca3O26P2", "space_group": "P-1", "property": "refractive index and optical absorption", "method": {"name": "r²SCAN+rVV10 by independent particles, moved to HSE06's gap, without excitons, local fields, phonons or spin–orbit coupling", "program": "dft", "known_error": "In our tests on three crystals of molecules or rare-gas atoms the refractive index was 6 to 9% too high, partly because their relaxed cells are denser than the measured ones."}, "notes": ["The onsets rest on HSE06's gap, which is too narrow in such crystals, and leave out excitons, which lower a real edge and so take back much of that error, or reverse it. In our two tests, that gap lay 0.3 and 0.4 eV above the measured edge of absorption.", "Coordinates of k are in the reciprocal axes of the conventional cell.", "The remaining notes are on the crystal's structure and ground state.", "In a crystal of molecules, the gap in r²SCAN+rVV10 was typically 35 to 45% narrower than by G₀W₀ in our tests."], "structure": {"cell": {"a": 6.158, "b": 9.174, "c": 11.151, "alpha": 66.75, "beta": 85.94, "gamma": 86.79}, "sites": [["Ca", "1a", 0, 0, 0], ["Ca", "2i", 0.4389, 0.3945, 0.2893], ["H", "2i", 0.04, 0.4994, 0.684], ["H", "2i", 0.0679, 0.8613, 0.7644], ["H", "2i", 0.0544, 0.1577, 0.4148], ["H", "2i", 0.0915, 0.6537, 0.239], ["H", "2i", 0.1114, 0.5362, 0.8506], ["H", "2i", 0.1576, 0.2585, 0.5462], ["H", "2i", 0.2125, 0.6605, 0.5196], ["H", "2i", 0.282, 0.5017, 0.9543], ["H", "2i", 0.2861, 0.4771, 0.5577], ["H", "2i", 0.2934, 0.8917, 0.5419], ["H", "2i", 0.321, 0.8019, 0.9108], ["H", "2i", 0.3984, 0.2347, 0.5858], ["H", "2i", 0.3764, 0.287, 0.8895], ["H", "2i", 0.3987, 0.9738, 0.8288], ["H", "2i", 0.4038, 0.7559, 0.1703], ["H", "2i", 0.4345, 0.95, 0.6275], ["C", "2i", 0.108, 0.1336, 0.2454], ["C", "2i", 0.2122, 0.2364, 0.1141], ["P", "2i", 0.2023, 0.9247, 0.3008], ["O", "2i", 0.0879, 0.8418, 0.4362], ["O", "2i", 0.0915, 0.5399, 0.259], ["O", "2i", 0.1384, 0.859, 0.2025], ["O", "2i", 0.1586, 0.1933, 0.3396], ["O", "2i", 0.1721, 0.2077, 0.0162], ["O", "2i", 0.2377, 0.5807, 0.8698], ["O", "2i", 0.2728, 0.5649, 0.5885], ["O", "2i", 0.2979, 0.3116, 0.5245], ["O", "2i", 0.3081, 0.9095, 0.9067], ["O", "2i", 0.3339, 0.3447, 0.1085], ["O", "2i", 0.3664, 0.8583, 0.6231], ["O", "2i", 0.4489, 0.923, 0.3113], ["O", "2i", 0.4902, 0.33, 0.82]], "relaxed_in": "r²SCAN+rVV10", "starting_structure": "a measured one from the Crystallography Open Database"}, "values": {"refractive_index_at_long_wavelengths": 1.54, "electronic_permittivity": 2.38, "refractive_index_at_589_nm": 1.56, "refractive_index_at_589_nm_by_polarisation": {"at 37° from a": 1.52, "at 30° from c": 1.56, "at 34° from b": 1.59}, "birefringence_at_long_wavelengths": 0.071, "birefringence_at_589_nm": 0.074, "abbe_number": 71, "onset_of_direct_absorption_at_1_per_μm_eV": 6.81, "onset_above_band_gap_eV": 0.09, "onset_of_direct_absorption_at_10_per_μm_eV": 6.91, "direct_absorption_at_589_nm_per_μm": 0, "efficiency_of_an_ideal_solar_cell_0.5_μm_thick_by_direct_absorption_percent": 0.0}, "ground_state": {"method": "r²SCAN+rVV10", "program": "dft", "energy_above_hull_meV_per_atom": 59, "magnetic_order": "none"}, "notes_on_the_results": {"notes": ["Every transition is moved up by 1.25 eV, which makes the least direct gap 6.78 eV, as in HSE06. The band gap in HSE06 is 6.72 eV, and without phonons nothing is absorbed between the two.", "The transition across r²SCAN+rVV10's least direct gap, at a point near k = (−0.32, 0.46, 0.16), is forbidden or nearly so: its Kane energy 2|p|²/m is under 0.01 eV. The first transition at that point whose mean Kane energy is 1 eV or more lies 1.12 eV higher.", "Some polarisation reaches 1 per μm at 6.79 eV, and each has done so by 7.29 eV. But they don't all reach it at once until 7.46 eV.", "Up to 14 eV, the mean ε₂, smoothed by 0.1 eV, has peaks of 0.56 at 7.0 eV, 1.5 at 8.0 eV and 2.1 at 11.3 eV."]}, "run_times": {"this_property": ["HSE06 single point with band energies (67 atoms, 12 k-points, bands at 8 k-points): 29 s on 16 vCPUs (AMD EPYC).", "r²SCAN+rVV10 single point with independent-particle optics (67 atoms, 36 k-points, 18-point k-mesh for the optics, 295 bands, k·p interpolation between the k-points): 35 s on 16 vCPUs (AMD EPYC).", "r²SCAN+rVV10 single point with independent-particle optics (67 atoms, 36 k-points, 1 k-point for the optics, 125 empty bands): 32 s on 16 vCPUs (AMD EPYC).", "Together these used 26 vCPU-minutes."]}}